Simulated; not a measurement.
{"formula": "Ni6Ir2Si", "space_group": "C2/m", "property": "band gap", "method": {"name": "HSE06, without phonons or spin–orbit coupling", "program": "dft", "known_error": "In our tests HSE06 closed several narrow gaps, of up to 0.3 eV, and an optical one of 0.75 eV. A zero can also be false where the real crystal has a lower symmetry."}, "notes": ["The remaining notes are on the crystal's structure and ground state.", "r²SCAN can give a metal moments that are too large, or that the real one lacks, and can choose the wrong order."], "values": {"band_gap_eV": 0.0}, "structure": {"cell": {"a": 11.071, "b": 3.572, "c": 5.566, "beta": 109.64}, "sites": [["Ni", "4i", 0.1144, 0, 0.6744], ["Ni", "4i", 0.2235, 0, 0.3319], ["Ni", "4i", 0.3277, 0, 0.0014], ["Ir", "4i", 0.4446, 0, 0.6798], ["Si", "2a", 0, 0, 0]], "relaxed_in": "r²SCAN", "starting_structure": "a calculated one from the Alexandria database"}, "ground_state": {"method": "r²SCAN", "program": "dft", "energy_above_hull_meV_per_atom": 65, "band_gap_eV": 0.0, "band_gap_with_spin_orbit_eV": 0.0, "magnetic_order": "ferromagnetic"}, "notes_on_the_results": {"notes": ["Neither spin has a gap at the Fermi level in HSE06."]}, "run_times": {"this_property": ["HSE06 single point with band energies (9 atoms, 240 k-points, bands at 14 k-points, spin-polarised): 1.8 min on 16 vCPUs (Intel Xeon).", "HSE06 single point (9 atoms, 240 k-points, spin-polarised): 83 s on 16 vCPUs (AMD EPYC).", "Together these used 51 vCPU-minutes."]}}